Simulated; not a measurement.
{"series": "A molecule breaks one of a surface atom's bonds (the proton's relay: none; the surface: Si(110), with one H on each top Si atom; the site: 1; the bond: to *SiH (a chain bond); the atom's end groups: F; the atom's bonds to the solid: 3)", "what_changes": "the etchant", "about": "These values are gathered from the members' own records, and the series may have further members that aren't given here. A pair of members is compared in the methods that have both. The methods disagree on it if two put it in opposite orders, each by more than any stated margin, and it's otherwise too close to tell if one is within that margin. Signs are counted likewise. A percentage is null where the mean size is within the margin. Agreement between methods doesn't show that they're right.", "quantities": [{"quantity": "the barrier from the lowest earlier minimum on the surface to the saddle, in eV", "methods_and_checks": [{"for": ["F₂", "HCl", "HF", "H₂O"], "about": "Plane-wave PAW DFT on slabs in VASP 6.6.1, with no zero-point terms. A learned potential proposed the structures, r²SCAN+rVV10 converged them, and any other method is a single point on those. Where 17 saddles from the same search were set against experiments, mostly for small molecules on silicon and metals, r²SCAN+rVV10's energy from the gas was off by 0.38 eV on average (70% of their mean size), and too low in 16. Against seven measured activation energies of eliminations from silanes, halodisilanes and germanes in the gas, r²SCAN+rVV10 with zero-point terms was off by 0.18 eV on average (8%), and missed our mark on the changes between like reactions (0.28 eV off, or about 100% of their mean size). On those molecules ωB97M-V (7%) and CCSD(T) (5%) met our marks. The highest step of one atom's removal didn't predict the measured activation energies of eight whole etches of Si and SiO₂, and missed our mark. Three of those, all by halogens or their atoms, had a stage for which no path to a stable product was found, and the other five were off by 0.8 eV on average (about 80%). These checks, and any counts of repeated searches, are from calculations in our DFT code, another code. The quickest 26 of 28 steps that were searched afresh in both codes had the same sort of outcome, though in one a search found only a part of the path. Their r²SCAN+rVV10 barriers and other energies differed by a mean 0.018 eV (under 2%), and by at most 0.05 eV but for two reaction energies (0.13 and 0.28 eV), whose searches probably found different products. The other 2 weren't compared. RPBE has no dispersion term, so can put a state that dispersion binds, as it does a large adsorbed molecule, far too high. The methods' agreement is therefore also counted without it. A value “on a cluster” is a hybrid's on the slab, corrected to the named method on a cluster that is cut from it, and so isn't independent of that hybrid's."}, {"for": ["H₂O₂"], "about": "Plane-wave PAW DFT on slabs in VASP 6.6.1, with no zero-point terms. A learned potential proposed the structures, r²SCAN+rVV10 converged them, and any other method is a single point on those. Where 17 saddles from the same search were set against experiments, mostly for small molecules on silicon and metals, r²SCAN+rVV10's energy from the gas was off by 0.38 eV on average (70% of their mean size), and too low in 16. Against seven measured activation energies of eliminations from silanes, halodisilanes and germanes in the gas, r²SCAN+rVV10 with zero-point terms was off by 0.18 eV on average (8%), and missed our mark on the changes between like reactions (0.28 eV off, or about 100% of their mean size). On those molecules ωB97M-V (7%) and CCSD(T) (5%) met our marks. The highest step of one atom's removal didn't predict the measured activation energies of eight whole etches of Si and SiO₂, and missed our mark. Three of those, all by halogens or their atoms, had a stage for which no path to a stable product was found, and the other five were off by 0.8 eV on average (about 80%). These checks, and any counts of repeated searches, are from calculations in our DFT code, another code. The quickest 26 of 28 steps that were searched afresh in both codes had the same sort of outcome, though in one a search found only a part of the path. Their r²SCAN+rVV10 barriers and other energies differed by a mean 0.018 eV (under 2%), and by at most 0.05 eV but for two reaction energies (0.13 and 0.28 eV), whose searches probably found different products. The other 2 weren't compared. RPBE has no dispersion term, so can put a state that dispersion binds, as it does a large adsorbed molecule, far too high. The methods' agreement is therefore also counted without it."}], "members": [{"member": "F₂", "note": "A path with no barrier was found. A search for the etchant's first reaction there has a record of its own. Its path was found by leading the etchant in along one line, and a free one may react elsewhere first. Its molecule's second half binds only later, and may well land elsewhere."}, {"member": "HCl", "r²SCAN+rVV10": 1.68, "CCSD(T) on a cluster": 2.05, "HSE06-D3(BJ)": 1.84, "rev-vdW-DF2": 1.6, "RPBE": 1.86, "ωB97M-V on a cluster": 1.95}, {"member": "HF", "r²SCAN+rVV10": 1.81, "CCSD(T) on a cluster": 2.21, "HSE06-D3(BJ)": 2.03, "rev-vdW-DF2": 1.75, "RPBE": 1.94, "ωB97M-V on a cluster": 2.07}, {"member": "H₂O", "r²SCAN+rVV10": 1.82, "CCSD(T) on a cluster": 2.13, "HSE06-D3(BJ)": 1.96, "rev-vdW-DF2": 1.8, "RPBE": 2.21, "ωB97M-V on a cluster": 2.01}, {"member": "H₂O₂", "note": "No path was found. A search for the etchant's first reaction there has a record of its own."}], "agreement": {"margin": 0.03, "all methods but CCSD(T) on a cluster and RPBE and ωB97M-V on a cluster": {"on_each_member's_sign": {"agree": 3, "disagree": 0}, "on_each_pair's_order": {"agree": 2, "disagree": 1}}, "all methods": {"on_each_member's_sign": {"agree": 3, "disagree": 0}, "on_each_pair's_order": {"agree": 2, "disagree": 1}}, "HSE06-D3(BJ) against r²SCAN+rVV10": {"on_each_member's_sign": {"agree": 3, "disagree": 0}, "on_each_pair's_order": {"agree": 2, "disagree": 0, "too_close_to_tell": 1}, "mean_difference": 0.173, "mean_absolute_difference_as_percent_of_the_mean_size": 9.8, "mean_absolute_difference_in_changes_between_members_as_percent_of_their_mean_size": 57.1}, "rev-vdW-DF2 against r²SCAN+rVV10": {"on_each_member's_sign": {"agree": 3, "disagree": 0}, "on_each_pair's_order": {"agree": 2, "disagree": 0, "too_close_to_tell": 1}, "mean_difference": -0.0533, "mean_absolute_difference_as_percent_of_the_mean_size": 3.0, "mean_absolute_difference_in_changes_between_members_as_percent_of_their_mean_size": 42.9}, "CCSD(T) on a cluster against r²SCAN+rVV10": {"on_each_member's_sign": {"agree": 3, "disagree": 0}, "on_each_pair's_order": {"agree": 2, "disagree": 0, "too_close_to_tell": 1}, "mean_difference": 0.36, "mean_absolute_difference_as_percent_of_the_mean_size": 20.3, "mean_absolute_difference_in_changes_between_members_as_percent_of_their_mean_size": 64.3}, "RPBE against r²SCAN+rVV10": {"on_each_member's_sign": {"agree": 3, "disagree": 0}, "on_each_pair's_order": {"agree": 2, "disagree": 0, "too_close_to_tell": 1}, "mean_difference": 0.233, "mean_absolute_difference_as_percent_of_the_mean_size": 13.2, "mean_absolute_difference_in_changes_between_members_as_percent_of_their_mean_size": 185.7}, "ωB97M-V on a cluster against r²SCAN+rVV10": {"on_each_member's_sign": {"agree": 3, "disagree": 0}, "on_each_pair's_order": {"agree": 2, "disagree": 0, "too_close_to_tell": 1}, "mean_difference": 0.24, "mean_absolute_difference_as_percent_of_the_mean_size": 13.6, "mean_absolute_difference_in_changes_between_members_as_percent_of_their_mean_size": 57.1}}}, {"quantity": "the largest rise on the whole way from the reactants to the products, any desorption included, in eV", "methods_and_checks": [{"for": ["F₂", "HCl", "HF", "H₂O"], "about": "Plane-wave PAW DFT on slabs in VASP 6.6.1, with no zero-point terms. A learned potential proposed the structures, r²SCAN+rVV10 converged them, and any other method is a single point on those. Where 17 saddles from the same search were set against experiments, mostly for small molecules on silicon and metals, r²SCAN+rVV10's energy from the gas was off by 0.38 eV on average (70% of their mean size), and too low in 16. Against seven measured activation energies of eliminations from silanes, halodisilanes and germanes in the gas, r²SCAN+rVV10 with zero-point terms was off by 0.18 eV on average (8%), and missed our mark on the changes between like reactions (0.28 eV off, or about 100% of their mean size). On those molecules ωB97M-V (7%) and CCSD(T) (5%) met our marks. The highest step of one atom's removal didn't predict the measured activation energies of eight whole etches of Si and SiO₂, and missed our mark. Three of those, all by halogens or their atoms, had a stage for which no path to a stable product was found, and the other five were off by 0.8 eV on average (about 80%). These checks, and any counts of repeated searches, are from calculations in our DFT code, another code. The quickest 26 of 28 steps that were searched afresh in both codes had the same sort of outcome, though in one a search found only a part of the path. Their r²SCAN+rVV10 barriers and other energies differed by a mean 0.018 eV (under 2%), and by at most 0.05 eV but for two reaction energies (0.13 and 0.28 eV), whose searches probably found different products. The other 2 weren't compared. RPBE has no dispersion term, so can put a state that dispersion binds, as it does a large adsorbed molecule, far too high. The methods' agreement is therefore also counted without it. A value “on a cluster” is a hybrid's on the slab, corrected to the named method on a cluster that is cut from it, and so isn't independent of that hybrid's."}, {"for": ["H₂O₂"], "about": "Plane-wave PAW DFT on slabs in VASP 6.6.1, with no zero-point terms. A learned potential proposed the structures, r²SCAN+rVV10 converged them, and any other method is a single point on those. Where 17 saddles from the same search were set against experiments, mostly for small molecules on silicon and metals, r²SCAN+rVV10's energy from the gas was off by 0.38 eV on average (70% of their mean size), and too low in 16. Against seven measured activation energies of eliminations from silanes, halodisilanes and germanes in the gas, r²SCAN+rVV10 with zero-point terms was off by 0.18 eV on average (8%), and missed our mark on the changes between like reactions (0.28 eV off, or about 100% of their mean size). On those molecules ωB97M-V (7%) and CCSD(T) (5%) met our marks. The highest step of one atom's removal didn't predict the measured activation energies of eight whole etches of Si and SiO₂, and missed our mark. Three of those, all by halogens or their atoms, had a stage for which no path to a stable product was found, and the other five were off by 0.8 eV on average (about 80%). These checks, and any counts of repeated searches, are from calculations in our DFT code, another code. The quickest 26 of 28 steps that were searched afresh in both codes had the same sort of outcome, though in one a search found only a part of the path. Their r²SCAN+rVV10 barriers and other energies differed by a mean 0.018 eV (under 2%), and by at most 0.05 eV but for two reaction energies (0.13 and 0.28 eV), whose searches probably found different products. The other 2 weren't compared. RPBE has no dispersion term, so can put a state that dispersion binds, as it does a large adsorbed molecule, far too high. The methods' agreement is therefore also counted without it."}], "members": [{"member": "F₂", "note": "No saddle was found. Its own record lists a doubt. A search for the etchant's first reaction there has a record of its own. Its path was found by leading the etchant in along one line, and a free one may react elsewhere first. Its molecule's second half binds only later, and may well land elsewhere.", "r²SCAN+rVV10": 0.0}, {"member": "HCl", "r²SCAN+rVV10": 1.68, "CCSD(T) on a cluster": 2.05, "HSE06-D3(BJ)": 1.84, "rev-vdW-DF2": 1.6, "RPBE": 1.86, "ωB97M-V on a cluster": 1.95}, {"member": "HF", "r²SCAN+rVV10": 1.81, "CCSD(T) on a cluster": 2.21, "HSE06-D3(BJ)": 2.03, "rev-vdW-DF2": 1.75, "RPBE": 1.94, "ωB97M-V on a cluster": 2.07}, {"member": "H₂O", "r²SCAN+rVV10": 1.82, "CCSD(T) on a cluster": 2.13, "HSE06-D3(BJ)": 1.96, "rev-vdW-DF2": 1.8, "RPBE": 2.21, "ωB97M-V on a cluster": 2.01}, {"member": "H₂O₂", "note": "No path was found. A search for the etchant's first reaction there has a record of its own."}], "agreement": {"margin": 0.03, "all methods but CCSD(T) on a cluster and RPBE and ωB97M-V on a cluster": {"on_each_member's_sign": {"agree": 3, "disagree": 0}, "on_each_pair's_order": {"agree": 2, "disagree": 1}}, "all methods": {"on_each_member's_sign": {"agree": 3, "disagree": 0}, "on_each_pair's_order": {"agree": 2, "disagree": 1}}, "HSE06-D3(BJ) against r²SCAN+rVV10": {"on_each_member's_sign": {"agree": 3, "disagree": 0}, "on_each_pair's_order": {"agree": 2, "disagree": 0, "too_close_to_tell": 1}, "mean_difference": 0.173, "mean_absolute_difference_as_percent_of_the_mean_size": 9.8, "mean_absolute_difference_in_changes_between_members_as_percent_of_their_mean_size": 57.1}, "rev-vdW-DF2 against r²SCAN+rVV10": {"on_each_member's_sign": {"agree": 3, "disagree": 0}, "on_each_pair's_order": {"agree": 2, "disagree": 0, "too_close_to_tell": 1}, "mean_difference": -0.0533, "mean_absolute_difference_as_percent_of_the_mean_size": 3.0, "mean_absolute_difference_in_changes_between_members_as_percent_of_their_mean_size": 42.9}, "CCSD(T) on a cluster against r²SCAN+rVV10": {"on_each_member's_sign": {"agree": 3, "disagree": 0}, "on_each_pair's_order": {"agree": 2, "disagree": 0, "too_close_to_tell": 1}, "mean_difference": 0.36, "mean_absolute_difference_as_percent_of_the_mean_size": 20.3, "mean_absolute_difference_in_changes_between_members_as_percent_of_their_mean_size": 64.3}, "RPBE against r²SCAN+rVV10": {"on_each_member's_sign": {"agree": 3, "disagree": 0}, "on_each_pair's_order": {"agree": 2, "disagree": 0, "too_close_to_tell": 1}, "mean_difference": 0.233, "mean_absolute_difference_as_percent_of_the_mean_size": 13.2, "mean_absolute_difference_in_changes_between_members_as_percent_of_their_mean_size": 185.7}, "ωB97M-V on a cluster against r²SCAN+rVV10": {"on_each_member's_sign": {"agree": 3, "disagree": 0}, "on_each_pair's_order": {"agree": 2, "disagree": 0, "too_close_to_tell": 1}, "mean_difference": 0.24, "mean_absolute_difference_as_percent_of_the_mean_size": 13.6, "mean_absolute_difference_in_changes_between_members_as_percent_of_their_mean_size": 57.1}}}, {"quantity": "the saddle's energy from the gas, in eV", "methods_and_checks": [{"for": ["F₂", "HCl", "HF", "H₂O"], "about": "Plane-wave PAW DFT on slabs in VASP 6.6.1, with no zero-point terms. A learned potential proposed the structures, r²SCAN+rVV10 converged them, and any other method is a single point on those. Where 17 saddles from the same search were set against experiments, mostly for small molecules on silicon and metals, r²SCAN+rVV10's energy from the gas was off by 0.38 eV on average (70% of their mean size), and too low in 16. Against seven measured activation energies of eliminations from silanes, halodisilanes and germanes in the gas, r²SCAN+rVV10 with zero-point terms was off by 0.18 eV on average (8%), and missed our mark on the changes between like reactions (0.28 eV off, or about 100% of their mean size). On those molecules ωB97M-V (7%) and CCSD(T) (5%) met our marks. The highest step of one atom's removal didn't predict the measured activation energies of eight whole etches of Si and SiO₂, and missed our mark. Three of those, all by halogens or their atoms, had a stage for which no path to a stable product was found, and the other five were off by 0.8 eV on average (about 80%). These checks, and any counts of repeated searches, are from calculations in our DFT code, another code. The quickest 26 of 28 steps that were searched afresh in both codes had the same sort of outcome, though in one a search found only a part of the path. Their r²SCAN+rVV10 barriers and other energies differed by a mean 0.018 eV (under 2%), and by at most 0.05 eV but for two reaction energies (0.13 and 0.28 eV), whose searches probably found different products. The other 2 weren't compared. RPBE has no dispersion term, so can put a state that dispersion binds, as it does a large adsorbed molecule, far too high. The methods' agreement is therefore also counted without it. A value “on a cluster” is a hybrid's on the slab, corrected to the named method on a cluster that is cut from it, and so isn't independent of that hybrid's."}, {"for": ["H₂O₂"], "about": "Plane-wave PAW DFT on slabs in VASP 6.6.1, with no zero-point terms. A learned potential proposed the structures, r²SCAN+rVV10 converged them, and any other method is a single point on those. Where 17 saddles from the same search were set against experiments, mostly for small molecules on silicon and metals, r²SCAN+rVV10's energy from the gas was off by 0.38 eV on average (70% of their mean size), and too low in 16. Against seven measured activation energies of eliminations from silanes, halodisilanes and germanes in the gas, r²SCAN+rVV10 with zero-point terms was off by 0.18 eV on average (8%), and missed our mark on the changes between like reactions (0.28 eV off, or about 100% of their mean size). On those molecules ωB97M-V (7%) and CCSD(T) (5%) met our marks. The highest step of one atom's removal didn't predict the measured activation energies of eight whole etches of Si and SiO₂, and missed our mark. Three of those, all by halogens or their atoms, had a stage for which no path to a stable product was found, and the other five were off by 0.8 eV on average (about 80%). These checks, and any counts of repeated searches, are from calculations in our DFT code, another code. The quickest 26 of 28 steps that were searched afresh in both codes had the same sort of outcome, though in one a search found only a part of the path. Their r²SCAN+rVV10 barriers and other energies differed by a mean 0.018 eV (under 2%), and by at most 0.05 eV but for two reaction energies (0.13 and 0.28 eV), whose searches probably found different products. The other 2 weren't compared. RPBE has no dispersion term, so can put a state that dispersion binds, as it does a large adsorbed molecule, far too high. The methods' agreement is therefore also counted without it."}], "members": [{"member": "F₂", "note": "A path with no barrier was found. A search for the etchant's first reaction there has a record of its own. Its path was found by leading the etchant in along one line, and a free one may react elsewhere first. Its molecule's second half binds only later, and may well land elsewhere."}, {"member": "HCl", "r²SCAN+rVV10": 1.46, "CCSD(T) on a cluster": 1.84, "HSE06-D3(BJ)": 1.6, "rev-vdW-DF2": 1.37, "RPBE": 1.84, "ωB97M-V on a cluster": 1.73}, {"member": "HF", "r²SCAN+rVV10": 1.51, "CCSD(T) on a cluster": 1.97, "HSE06-D3(BJ)": 1.76, "rev-vdW-DF2": 1.48, "RPBE": 1.85, "ωB97M-V on a cluster": 1.8}, {"member": "H₂O", "r²SCAN+rVV10": 1.59, "CCSD(T) on a cluster": 1.94, "HSE06-D3(BJ)": 1.76, "rev-vdW-DF2": 1.59, "RPBE": 2.21, "ωB97M-V on a cluster": 1.8}, {"member": "H₂O₂", "note": "No path was found. A search for the etchant's first reaction there has a record of its own."}], "agreement": {"margin": 0.03, "all methods but CCSD(T) on a cluster and RPBE and ωB97M-V on a cluster": {"on_each_member's_sign": {"agree": 3, "disagree": 0}, "on_each_pair's_order": {"agree": 2, "disagree": 0, "too_close_to_tell": 1}}, "all methods": {"on_each_member's_sign": {"agree": 3, "disagree": 0}, "on_each_pair's_order": {"agree": 1, "disagree": 0, "too_close_to_tell": 2}}, "HSE06-D3(BJ) against r²SCAN+rVV10": {"on_each_member's_sign": {"agree": 3, "disagree": 0}, "on_each_pair's_order": {"agree": 2, "disagree": 0, "too_close_to_tell": 1}, "mean_difference": 0.187, "mean_absolute_difference_as_percent_of_the_mean_size": 12.3, "mean_absolute_difference_in_changes_between_members_as_percent_of_their_mean_size": 84.6}, "rev-vdW-DF2 against r²SCAN+rVV10": {"on_each_member's_sign": {"agree": 3, "disagree": 0}, "on_each_pair's_order": {"agree": 3, "disagree": 0}, "mean_difference": -0.04, "mean_absolute_difference_as_percent_of_the_mean_size": 2.6, "mean_absolute_difference_in_changes_between_members_as_percent_of_their_mean_size": 69.2}, "CCSD(T) on a cluster against r²SCAN+rVV10": {"on_each_member's_sign": {"agree": 3, "disagree": 0}, "on_each_pair's_order": {"agree": 2, "disagree": 0, "too_close_to_tell": 1}, "mean_difference": 0.397, "mean_absolute_difference_as_percent_of_the_mean_size": 26.1, "mean_absolute_difference_in_changes_between_members_as_percent_of_their_mean_size": 84.6}, "RPBE against r²SCAN+rVV10": {"on_each_member's_sign": {"agree": 3, "disagree": 0}, "on_each_pair's_order": {"agree": 2, "disagree": 0, "too_close_to_tell": 1}, "mean_difference": 0.447, "mean_absolute_difference_as_percent_of_the_mean_size": 29.4, "mean_absolute_difference_in_changes_between_members_as_percent_of_their_mean_size": 215.4}, "ωB97M-V on a cluster against r²SCAN+rVV10": {"on_each_member's_sign": {"agree": 3, "disagree": 0}, "on_each_pair's_order": {"agree": 2, "disagree": 0, "too_close_to_tell": 1}, "mean_difference": 0.257, "mean_absolute_difference_as_percent_of_the_mean_size": 16.9, "mean_absolute_difference_in_changes_between_members_as_percent_of_their_mean_size": 61.5}}}, {"quantity": "the reaction energy, in eV", "methods_and_checks": [{"for": ["F₂", "HCl", "HF", "H₂O"], "about": "Plane-wave PAW DFT on slabs in VASP 6.6.1, with no zero-point terms. A learned potential proposed the structures, r²SCAN+rVV10 converged them, and any other method is a single point on those. Where 17 saddles from the same search were set against experiments, mostly for small molecules on silicon and metals, r²SCAN+rVV10's energy from the gas was off by 0.38 eV on average (70% of their mean size), and too low in 16. Against seven measured activation energies of eliminations from silanes, halodisilanes and germanes in the gas, r²SCAN+rVV10 with zero-point terms was off by 0.18 eV on average (8%), and missed our mark on the changes between like reactions (0.28 eV off, or about 100% of their mean size). On those molecules ωB97M-V (7%) and CCSD(T) (5%) met our marks. The highest step of one atom's removal didn't predict the measured activation energies of eight whole etches of Si and SiO₂, and missed our mark. Three of those, all by halogens or their atoms, had a stage for which no path to a stable product was found, and the other five were off by 0.8 eV on average (about 80%). These checks, and any counts of repeated searches, are from calculations in our DFT code, another code. The quickest 26 of 28 steps that were searched afresh in both codes had the same sort of outcome, though in one a search found only a part of the path. Their r²SCAN+rVV10 barriers and other energies differed by a mean 0.018 eV (under 2%), and by at most 0.05 eV but for two reaction energies (0.13 and 0.28 eV), whose searches probably found different products. The other 2 weren't compared. RPBE has no dispersion term, so can put a state that dispersion binds, as it does a large adsorbed molecule, far too high. The methods' agreement is therefore also counted without it. A value “on a cluster” is a hybrid's on the slab, corrected to the named method on a cluster that is cut from it, and so isn't independent of that hybrid's."}, {"for": ["H₂O₂"], "about": "Plane-wave PAW DFT on slabs in VASP 6.6.1, with no zero-point terms. A learned potential proposed the structures, r²SCAN+rVV10 converged them, and any other method is a single point on those. Where 17 saddles from the same search were set against experiments, mostly for small molecules on silicon and metals, r²SCAN+rVV10's energy from the gas was off by 0.38 eV on average (70% of their mean size), and too low in 16. Against seven measured activation energies of eliminations from silanes, halodisilanes and germanes in the gas, r²SCAN+rVV10 with zero-point terms was off by 0.18 eV on average (8%), and missed our mark on the changes between like reactions (0.28 eV off, or about 100% of their mean size). On those molecules ωB97M-V (7%) and CCSD(T) (5%) met our marks. The highest step of one atom's removal didn't predict the measured activation energies of eight whole etches of Si and SiO₂, and missed our mark. Three of those, all by halogens or their atoms, had a stage for which no path to a stable product was found, and the other five were off by 0.8 eV on average (about 80%). These checks, and any counts of repeated searches, are from calculations in our DFT code, another code. The quickest 26 of 28 steps that were searched afresh in both codes had the same sort of outcome, though in one a search found only a part of the path. Their r²SCAN+rVV10 barriers and other energies differed by a mean 0.018 eV (under 2%), and by at most 0.05 eV but for two reaction energies (0.13 and 0.28 eV), whose searches probably found different products. The other 2 weren't compared. RPBE has no dispersion term, so can put a state that dispersion binds, as it does a large adsorbed molecule, far too high. The methods' agreement is therefore also counted without it."}], "members": [{"member": "F₂", "note": "Its own record lists a doubt. A search for the etchant's first reaction there has a record of its own.", "r²SCAN+rVV10": -7.07, "CCSD(T) on a cluster": -7.11, "HSE06-D3(BJ)": -6.82, "rev-vdW-DF2": -6.63, "RPBE": -5.89, "ωB97M-V on a cluster": -7.2}, {"member": "HCl", "r²SCAN+rVV10": 0.07, "CCSD(T) on a cluster": 0.13, "HSE06-D3(BJ)": 0.1, "rev-vdW-DF2": 0.12, "RPBE": 0.8, "ωB97M-V on a cluster": 0.0}, {"member": "HF", "r²SCAN+rVV10": -0.42, "CCSD(T) on a cluster": -0.33, "HSE06-D3(BJ)": -0.23, "rev-vdW-DF2": -0.27, "RPBE": 0.25, "ωB97M-V on a cluster": -0.43}, {"member": "H₂O", "r²SCAN+rVV10": -0.04, "CCSD(T) on a cluster": 0.03, "HSE06-D3(BJ)": 0.1, "rev-vdW-DF2": 0.07, "RPBE": 0.69, "ωB97M-V on a cluster": -0.07}, {"member": "H₂O₂", "note": "Its own record lists a doubt. A search for the etchant's first reaction there has a record of its own.", "r²SCAN+rVV10": -4.27, "HSE06-D3(BJ)": -4.08, "rev-vdW-DF2": -3.91, "RPBE": -3.03}], "agreement": {"margin": 0.03, "all methods but CCSD(T) on a cluster and RPBE and ωB97M-V on a cluster": {"on_each_member's_sign": {"agree": 4, "disagree": 1}, "on_each_pair's_order": {"agree": 9, "disagree": 0, "too_close_to_tell": 1}}, "all methods": {"on_each_member's_sign": {"agree": 2, "disagree": 2, "too_close_to_tell": 1}, "on_each_pair's_order": {"agree": 9, "disagree": 0, "too_close_to_tell": 1}}, "HSE06-D3(BJ) against r²SCAN+rVV10": {"on_each_member's_sign": {"agree": 4, "disagree": 1}, "on_each_pair's_order": {"agree": 9, "disagree": 0, "too_close_to_tell": 1}, "mean_difference": 0.16, "mean_absolute_difference_as_percent_of_the_mean_size": 6.7, "mean_absolute_difference_in_changes_between_members_as_percent_of_their_mean_size": 2.6}, "rev-vdW-DF2 against r²SCAN+rVV10": {"on_each_member's_sign": {"agree": 4, "disagree": 1}, "on_each_pair's_order": {"agree": 10, "disagree": 0}, "mean_difference": 0.222, "mean_absolute_difference_as_percent_of_the_mean_size": 9.4, "mean_absolute_difference_in_changes_between_members_as_percent_of_their_mean_size": 5.6}, "RPBE against r²SCAN+rVV10": {"on_each_member's_sign": {"agree": 3, "disagree": 2}, "on_each_pair's_order": {"agree": 10, "disagree": 0}, "mean_difference": 0.91, "mean_absolute_difference_as_percent_of_the_mean_size": 38.3, "mean_absolute_difference_in_changes_between_members_as_percent_of_their_mean_size": 8.6}, "CCSD(T) on a cluster against r²SCAN+rVV10": {"on_each_member's_sign": {"agree": 3, "disagree": 0, "too_close_to_tell": 1}, "on_each_pair's_order": {"agree": 6, "disagree": 0}, "mean_difference": 0.045, "mean_absolute_difference_as_percent_of_the_mean_size": 3.4, "mean_absolute_difference_in_changes_between_members_as_percent_of_their_mean_size": 1.8}, "ωB97M-V on a cluster against r²SCAN+rVV10": {"on_each_member's_sign": {"agree": 3, "disagree": 0, "too_close_to_tell": 1}, "on_each_pair's_order": {"agree": 6, "disagree": 0}, "mean_difference": -0.06, "mean_absolute_difference_as_percent_of_the_mean_size": 3.2, "mean_absolute_difference_in_changes_between_members_as_percent_of_their_mean_size": 1.8}}}, {"quantity": "the adsorption energy, in eV", "methods_and_checks": [{"for": ["HCl", "HF", "H₂O"], "about": "Plane-wave PAW DFT on slabs in VASP 6.6.1, with no zero-point terms. A learned potential proposed the structures, r²SCAN+rVV10 converged them, and any other method is a single point on those. Where 17 saddles from the same search were set against experiments, mostly for small molecules on silicon and metals, r²SCAN+rVV10's energy from the gas was off by 0.38 eV on average (70% of their mean size), and too low in 16. Against seven measured activation energies of eliminations from silanes, halodisilanes and germanes in the gas, r²SCAN+rVV10 with zero-point terms was off by 0.18 eV on average (8%), and missed our mark on the changes between like reactions (0.28 eV off, or about 100% of their mean size). On those molecules ωB97M-V (7%) and CCSD(T) (5%) met our marks. The highest step of one atom's removal didn't predict the measured activation energies of eight whole etches of Si and SiO₂, and missed our mark. Three of those, all by halogens or their atoms, had a stage for which no path to a stable product was found, and the other five were off by 0.8 eV on average (about 80%). These checks, and any counts of repeated searches, are from calculations in our DFT code, another code. The quickest 26 of 28 steps that were searched afresh in both codes had the same sort of outcome, though in one a search found only a part of the path. Their r²SCAN+rVV10 barriers and other energies differed by a mean 0.018 eV (under 2%), and by at most 0.05 eV but for two reaction energies (0.13 and 0.28 eV), whose searches probably found different products. The other 2 weren't compared. RPBE has no dispersion term, so can put a state that dispersion binds, as it does a large adsorbed molecule, far too high. The methods' agreement is therefore also counted without it. A value “on a cluster” is a hybrid's on the slab, corrected to the named method on a cluster that is cut from it, and so isn't independent of that hybrid's."}, {"for": ["H₂O₂"], "about": "Plane-wave PAW DFT on slabs in VASP 6.6.1, with no zero-point terms. A learned potential proposed the structures, r²SCAN+rVV10 converged them, and any other method is a single point on those. Where 17 saddles from the same search were set against experiments, mostly for small molecules on silicon and metals, r²SCAN+rVV10's energy from the gas was off by 0.38 eV on average (70% of their mean size), and too low in 16. Against seven measured activation energies of eliminations from silanes, halodisilanes and germanes in the gas, r²SCAN+rVV10 with zero-point terms was off by 0.18 eV on average (8%), and missed our mark on the changes between like reactions (0.28 eV off, or about 100% of their mean size). On those molecules ωB97M-V (7%) and CCSD(T) (5%) met our marks. The highest step of one atom's removal didn't predict the measured activation energies of eight whole etches of Si and SiO₂, and missed our mark. Three of those, all by halogens or their atoms, had a stage for which no path to a stable product was found, and the other five were off by 0.8 eV on average (about 80%). These checks, and any counts of repeated searches, are from calculations in our DFT code, another code. The quickest 26 of 28 steps that were searched afresh in both codes had the same sort of outcome, though in one a search found only a part of the path. Their r²SCAN+rVV10 barriers and other energies differed by a mean 0.018 eV (under 2%), and by at most 0.05 eV but for two reaction energies (0.13 and 0.28 eV), whose searches probably found different products. The other 2 weren't compared. RPBE has no dispersion term, so can put a state that dispersion binds, as it does a large adsorbed molecule, far too high. The methods' agreement is therefore also counted without it."}], "members": [{"member": "HCl", "r²SCAN+rVV10": -0.22, "CCSD(T) on a cluster": -0.21, "HSE06-D3(BJ)": -0.24, "rev-vdW-DF2": -0.22, "RPBE": -0.01, "ωB97M-V on a cluster": -0.22}, {"member": "HF", "r²SCAN+rVV10": -0.3, "CCSD(T) on a cluster": -0.25, "HSE06-D3(BJ)": -0.26, "rev-vdW-DF2": -0.28, "RPBE": -0.09, "ωB97M-V on a cluster": -0.27}, {"member": "H₂O", "r²SCAN+rVV10": -0.23, "CCSD(T) on a cluster": -0.19, "HSE06-D3(BJ)": -0.2, "rev-vdW-DF2": -0.21, "RPBE": 0.0, "ωB97M-V on a cluster": -0.21}, {"member": "H₂O₂", "note": "Its own record lists a doubt. A search for the etchant's first reaction there has a record of its own.", "r²SCAN+rVV10": -0.31, "HSE06-D3(BJ)": -0.24, "rev-vdW-DF2": -0.26, "RPBE": 0.08}], "agreement": {"margin": 0.03, "all methods but CCSD(T) on a cluster and RPBE and ωB97M-V on a cluster": {"on_each_member's_sign": {"agree": 4, "disagree": 0}, "on_each_pair's_order": {"agree": 2, "disagree": 0, "too_close_to_tell": 4}}, "all methods": {"on_each_member's_sign": {"agree": 1, "disagree": 1, "too_close_to_tell": 2}, "on_each_pair's_order": {"agree": 1, "disagree": 2, "too_close_to_tell": 3}}, "HSE06-D3(BJ) against r²SCAN+rVV10": {"on_each_member's_sign": {"agree": 4, "disagree": 0}, "on_each_pair's_order": {"agree": 2, "disagree": 0, "too_close_to_tell": 4}, "mean_difference": 0.03, "mean_absolute_difference_as_percent_of_the_mean_size": 15.1, "mean_absolute_difference_in_changes_between_members_as_percent_of_their_mean_size": 82.4}, "rev-vdW-DF2 against r²SCAN+rVV10": {"on_each_member's_sign": {"agree": 4, "disagree": 0}, "on_each_pair's_order": {"agree": 4, "disagree": 0, "too_close_to_tell": 2}, "mean_difference": 0.0225, "mean_absolute_difference_as_percent_of_the_mean_size": 8.5, "mean_absolute_difference_in_changes_between_members_as_percent_of_their_mean_size": 44.1}, "RPBE against r²SCAN+rVV10": {"on_each_member's_sign": {"agree": 1, "disagree": 1, "too_close_to_tell": 2}, "on_each_pair's_order": {"agree": 2, "disagree": 2, "too_close_to_tell": 2}, "mean_difference": 0.26, "mean_absolute_difference_as_percent_of_the_mean_size": 98.1, "mean_absolute_difference_in_changes_between_members_as_percent_of_their_mean_size": 164.7}, "CCSD(T) on a cluster against r²SCAN+rVV10": {"on_each_member's_sign": {"agree": 3, "disagree": 0}, "on_each_pair's_order": {"agree": 2, "disagree": 0, "too_close_to_tell": 1}, "mean_difference": 0.0333, "mean_absolute_difference_as_percent_of_the_mean_size": 13.3, "mean_absolute_difference_in_changes_between_members_as_percent_of_their_mean_size": 50.0}, "ωB97M-V on a cluster against r²SCAN+rVV10": {"on_each_member's_sign": {"agree": 3, "disagree": 0}, "on_each_pair's_order": {"agree": 2, "disagree": 0, "too_close_to_tell": 1}, "mean_difference": 0.0167, "mean_absolute_difference_as_percent_of_the_mean_size": 6.7, "mean_absolute_difference_in_changes_between_members_as_percent_of_their_mean_size": 37.5}}}]}